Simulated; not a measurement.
{"formula": "Ac2ZnCoO6", "space_group": "R-3", "property": "band gap", "method": {"name": "HSE06, without phonons or spin–orbit coupling, but for the values that name the coupling", "program": "dft", "known_error": "In our tests on 44 magnetic insulators of 3d metals, HSE06 missed the measured gap, mostly an edge of absorption, by 0.7 eV on average, and was usually too wide."}, "notes": ["Whether the gap is direct is judged in the zone of the magnetic cell, which is twice as large as the crystal's primitive cell and folds its bands.", "That is with the moments along c, and is only an estimate, since a magnet's band edges may be other states in the two methods.", "The remaining notes are on the crystal's structure and ground state.", "r²SCAN+U can choose the wrong magnetic order, or give one to a crystal that really has none."], "values": {"band_gap_eV": 2.0, "gap_type": "indirect", "least_direct_gap_eV": 2.47, "band_gap_with_spin_orbit_eV": 1.97, "sizes_of_the_largest_moments_within_atomic_spheres_μB": {"Co": 1.06}}, "structure": {"cell": {"a": 5.56, "c": 13.559}, "sites": [["Zn", "3a", 0, 0, 0], ["Co", "3b", 0, 0, 0.5], ["Ac", "6c", 0, 0, 0.25], ["O", "18f", 0.0133, 0.4857, 0.247]], "relaxed_in": "r²SCAN+U (U = 2.3 eV on Co)", "starting_structure": "a guess, made by putting other elements into another crystal's structure, and relaxing or resizing it with learned potentials"}, "ground_state": {"method": "r²SCAN+U", "program": "dft", "energy_above_hull_meV_per_atom": 0, "band_gap_eV": 1.13, "band_gap_with_spin_orbit_eV": 1.1, "magnetic_order": "antiferromagnetic"}, "notes_on_the_results": {"notes": ["The gap with spin–orbit coupling is HSE06's, less the 0.03 eV that the coupling takes from the gap in r²SCAN+U on this structure."]}, "run_times": {"this_property": ["HSE06 single point with band energies (20 atoms, 36 k-points, bands at 7 k-points, spin-polarised): 76 s on 32 vCPUs (AMD EPYC)."]}}